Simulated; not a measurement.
{"formula": "BaSc2O(BO3)2", "space_group": "R32", "property": "orbital make-up of the electronic states", "method": {"name": "r²SCAN, with Löwdin's projections of the states", "program": "our DFT code", "known_error": "In our tests on 61 crystals, our DFT code and VASP agreed within 0.05 eV on a centre and 1 point on a share nine times in ten, but another choice of orbitals often changes a share by 10 to 60% of itself, and typically moves a centre by 0.1 eV, or by 0.3 for an early metal's d and 0.7 for a metal's p."}, "notes": ["Our DFT code projects the states on free atoms' orbitals, made orthogonal by Löwdin's method, and our own script averages over energy, so counts and shares are approximate.", "A shell's centre is the mean energy of the middle 80% of its filled states, over all its element's atoms, and its marks are the means around their 10% and 90% points. Its count includes its share of the bonds, so a formally empty shell has one too.", "What a shell has below the lowest energy that is counted, as in the 2s bands of N, O and F, is left out, so its count can be short.", "Energies are from the valence-band top, and states are counted down to −12 eV, or −17 for Ba 5p. A shell may have gaps between its marks, so its centre is a mean and needn't be a level. Weight in a distant band can pull a mark far out, and the centre too.", "The shares of the highest filled and the lowest empty state are means over any states that are degenerate with them. Those within 0.3 eV can differ, since a flatter band nearby can outweigh that state.", "The empty d shell of Ba is projected on for the shares, and not for the counts.", "The d shells of Ba and Sc are wide enough to take in part of the neighbours' states, so their weight in the filled states can be too high.", "These states are calculated without spin–orbit coupling, which would split Ba 5p.", "The remaining notes are on the crystal's structure and ground state.", "The gap in r²SCAN is typically 20 to 30% too narrow, by our tests."], "caution": "Some of these results are doubtful; see the notes after them.", "structure": {"cell": {"a": 5.264, "c": 26.595}, "sites": [["Ba", "3a", 0, 0, 0], ["Sc", "6c", 0, 0, 0.4289], ["B", "6c", 0, 0, 0.27], ["O", "3b", 0, 0, 0.5], ["O", "18f", 0.0475, 0.441, 0.9379]], "relaxed_in": "r²SCAN", "starting_structure": "a calculated one from the Open Quantum Materials Database"}, "values": {"filled_shells": {"Ba 5p": {"electrons_per_atom": 5.9, "centre_eV": -10.49, "lower_mark_eV": -10.5, "upper_mark_eV": -9.7}, "Sc 3d": {"electrons_per_atom": 1.2, "centre_eV": -2.11, "lower_mark_eV": -4.9, "upper_mark_eV": -0.6}, "B 2p": {"electrons_per_atom": 1.0, "centre_eV": -4.05, "lower_mark_eV": -4.6, "upper_mark_eV": -3.4}, "O 2p": {"electrons_per_atom": 5.0, "centre_eV": -2.23, "lower_mark_eV": -5.1, "upper_mark_eV": -0.5}}, "shares_within_0.3_eV_of_the_valence_band_top_percent": {"O 2p": 95, "Sc 3d": 2, "Ba 5d": 1, "the rest": 2}, "shares_within_0.3_eV_of_the_conduction_band_bottom_percent": {"Sc 3d": 8, "O 2p": 2, "Ba 5d": 1, "the rest": 89}, "shares_of_the_highest_filled_state_percent": {"O 2p": 97, "the rest": 3}, "shares_of_the_lowest_empty_state_percent": {"Sc 3d": 5, "O 2p": 1, "the rest": 93}}, "ground_state": {"method": "r²SCAN", "program": "our DFT code", "energy_above_hull_meV_per_atom": 137, "magnetic_order": "none"}, "notes_on_the_results": {"notes": ["The highest energy at which Ba 5p holds most of the states is −10.40 eV, and the next band begins 4.60 eV above that.", "The rest of the states lies in shells that aren't named, such as most elements' outer s, or in no orbital, as between the atoms. At the conduction-band bottom it is so large that the named shells are a poor description. Most metals' empty p shells aren't projected on, so their neighbours' counts and shares take in part of that weight."]}, "run_times": {"this_property": ["Our DFT code, r²SCAN single point with density of states, 2 runs (12 atoms, 6×6×6 k-mesh, 13×13×13 k-mesh for the density of states): 28 to 32 s each on 16 vCPUs (AMD EPYC).", "Of these, the runs added for the analysis of the shells (methods run: r²SCAN) used 8.5 vCPU-minutes.", "Of these, the runs added for the analysis of the band edges (methods run: r²SCAN) used 7.5 vCPU-minutes.", "A calculation may also rest on runs that weren't added for it."]}}